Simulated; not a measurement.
{"formula": "ZrTe5", "space_group": "Cm", "property": "surface energy and band edges", "of": {"face": "(1 0 -1)", "terminations": ["Te, with ZrTe at 2.20 Å beneath it as cut", "Te, with Te at 0.14 Å and Te at 1.40 Å beneath it as cut"]}, "method": {"name": "r²SCAN+rVV10 on a slab", "program": "dft"}, "notes": ["The cut isn't flat, but goes round some atoms.", "The cut breaks 2.3 Zr–Te (3.02 Å) bonds per nm², for the two new faces together.", "The slab's two sides differ, so its energy and stress are their means, and any pair of numbers is in the order of the terminations.", "The slab is bare and stoichiometric. A learned potential (PET-OMat) chose its cut.", "The values leave out spin–orbit coupling.", "The remaining notes are on the crystal's structure and ground state.", "With spin–orbit coupling a gap in r²SCAN+rVV10 is usually too narrow, so it needn't be nearer the real one than the gap without."], "caution": "Some of these results are doubtful; see the notes after them.", "structure": {"cell": {"a": 13.897, "b": 3.998, "c": 8.904, "beta": 127.44}, "sites": [["Zr", "2a", 0, 0, 0], ["Te", "2a", 0.0572, 0, 0.7295], ["Te", "2a", 0.3664, 0, 0.681], ["Te", "2a", 0.5167, 0, 0.2618], ["Te", "2a", 0.6951, 0, 0.191], ["Te", "2a", 0.7523, 0, 0.9094]], "relaxed_in": "r²SCAN+rVV10", "starting_structure": "a calculated one from the Alexandria database", "slab": {"atoms": 36, "thickness_A": 26.7, "surface_cell": {"a": 4.0, "b": 11.04, "gamma": 90.0}}}, "values": {"mean_surface_energy_J_per_m2": null, "ionisation_energy_eV": null, "electron_affinity_eV": null}, "ground_state": {"method": "r²SCAN+rVV10", "program": "dft", "energy_above_hull_meV_per_atom": 41, "magnetic_order": "none"}, "notes_on_the_results": {"notes": ["As cut, the slab has an electric field inside, from a polar cut or from charge that passes between its sides, and it wasn't relaxed. Another termination of this face needn't have one. Such a field tilts a slab's levels, and makes its energy depend on its thickness. So its figures are unreliable, and none is given as a value.", "The remaining notes are on the crystal's structure and ground state.", "The crystal lies 41 meV per atom above another structure of this formula, one from the Materials Project in space group Cmcm.", "In r²SCAN+rVV10, a gap as narrow as this crystal's is often half the real one, or less."], "on_the_method": {"known_error": "None applies, since it gives no value."}}, "run_times": {"this_property": ["The learned potential PET-OMat, first guess at the structure, which DFT may not use (6 atoms): 11 s on 4 vCPUs (AMD EPYC).", "The learned potential PET-OMat, screening and relaxations of candidate slabs, 4 runs (at most 128 atoms): from 52 s (1 face) to 3.2 min (14 faces) on 16 vCPUs, summing to 6.6 min.", "r²SCAN+rVV10 single point, 8 runs: from 19 s (18 atoms, 32 k-points, cell with vacuum) to 2.5 min (42 atoms, 56 k-points, cell with vacuum) on 16 vCPUs (AMD EPYC), summing to 8.8 min.", "r²SCAN+rVV10 single point, 4 runs (6 atoms): from 18 s to 26 s (both of those: 192 k-points) on 4 vCPUs (AMD EPYC), summing to 91 s.", "r²SCAN+rVV10 single point with band energies, 2 runs (6 atoms, bands at 1 k-point): 11 s (81 k-points) and 13 s (108 k-points) on 4 vCPUs (AMD EPYC).", "HSE06 single point with band energies (6 atoms, 81 k-points, bands at 7 k-points): 36 s on 16 vCPUs (AMD EPYC).", "Together these used 4.4 vCPU-hours.", "These runs were for 5 cuts of its faces together."]}}